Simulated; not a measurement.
{"material": "amorphous Ge₂₄As₂₀Te₅₆", "family": "selector and phase-change alloys", "design": {"base": "Te", "second": "Ge", "second_percent": 24, "third": "As", "third_percent": 20, "fourth": null, "fourth_percent": 0}, "nominal_atomic_percent": {"As": 20.0, "Ge": 24.0, "Te": 56.0}, "method": "One cell of this glass, which learned potentials quenched from the melt and DFT then relaxed. One cell's values scatter about the glass's. The melts were cooled under a load, which was chosen to bring six trial glasses near their measured densities. So fast a quench leaves more disorder than a real glass has, and the composition may really crystallise or unmix. VASP then calculated the cells in r²SCAN+rVV10 at one k-point, without spin. A learned potential proposes how the ions follow a strain or a field, and directions in which it slides are pinned. That can leave one cell's modulus a fifth too high. The moduli are Voigt's averages, an upper bound. Neighbours are counted within 0.4 Å of the sum of their covalent radii but not across four-membered rings, and their means are over the atoms. The mean bond length averages each kind of bond's median. The formation energy is from the elements' crystals and molecules, with no correction. The electrons' responses are plain r²SCAN's. The spectrum is of independent electrons on a finer mesh, with the empty bands raised by HSE06's shift. Tauc's line is fitted where α is 100,000 to 400,000 per cm. The index is at 1550 nm, from that spectrum alone. The index leaves out the defects' absorption, below the Tauc gap or under 0.25 eV in r²SCAN. A nearly gapless cell's index can be a fifth from the others'.", "check_against_measurements": {"summary": "Against measurements on chalcogenide films and glasses, this method's mean error, and its root-mean-square error in a change, were: density 3% low and 4% (32 cases, and 1 with no value); Young's modulus 14% low and 20% (32 cases); index 7% high and 11% (18 cases); dielectric constant κ 4% high and 24% (8 cases, and 2 with no value); Tauc gap 22% low and 29% (27 cases). Over amorphous materials of all sorts, they were 1% high and 2% for 50 bond lengths, and 1% high and 13% for 53 coordination numbers. Between like materials the Tauc gap did no better than predicting no change. There were too few cases to judge dielectric constant κ. No formation energy or thermal conductivity was compared.", "properties": {"density": {"bar": "met", "least_change_taken_as_resolved": "10%"}, "Young's modulus": {"bar": "missed, with an error in a change of 20%, against a bar of 13% and 44% for predicting no change", "least_change_taken_as_resolved": "22%"}, "refractive index": {"bar": "missed, with an error in a change of 11%, against a bar of 3.5% and 22% for predicting no change", "least_change_taken_as_resolved": "13%"}, "mean bond length": {"bar": "missed, with an error in a change of 2.7% among films, against a bar of 2% and 22% for predicting no change", "least_change_taken_as_resolved": "4%"}, "mean coordination number": {"bar": "missed, with an error in a change of 13% (15% among films), against a bar of 10% and 69% for predicting no change", "least_change_taken_as_resolved": "17%"}}, "failed": {"Tauc gap, between like materials": "an error in a change of 29%, against a bar of 9% and 24% for predicting no change"}}, "atoms_in_the_cell": {"As": 20, "Ge": 24, "Te": 56}, "density_g_per_cm3": 5.313, "youngs_modulus_gpa": 20.35, "mean_coordination": 2.74, "mean_bond_length_angstrom": 2.636, "formation_energy_ev_per_atom": 0.085, "bulk_modulus_gpa": 17.537, "shear_modulus_gpa": 7.788, "failures": [], "structure_from_the_learned_potential": {"cubic_cell_side_angstrom": 14.733, "positions_angstrom": {"As": [[11.844, 3.79, 9.666], [1.761, 1.482, 1.451], [2.864, 3.748, 1.556], [1.383, 5.637, 2.235], [13.344, 0.148, 10.19], [5.745, 11.77, 2.271], [6.716, 2.58, 3.259], [10.579, 5.78, 3.335], [14.025, 1.404, 1.291], [14.006, 2.516, 9.816], [6.593, 7.036, 13.316], [1.361, 9.163, 6.694], [5.021, 11.844, 10.791], [8.188, 14.539, 0.532], [10.95, 3.471, 2.433], [8.2, 13.885, 4.414], [12.514, 8.759, 4.74], [7.79, 5.973, 11.408], [1.219, 9.798, 1.951], [2.352, 11.523, 0.417]], "Ge": [[11.004, 0.213, 9.391], [2.87, 11.389, 9.591], [9.348, 7.856, 11.589], [8.916, 2.339, 4.462], [2.911, 6.708, 3.889], [11.034, 13.866, 13.41], [12.719, 6.946, 10.539], [6.084, 0.287, 3.736], [7.548, 2.17, 1.004], [8.069, 9.691, 3.761], [10.544, 0.492, 7.017], [1.476, 14.294, 12.375], [1.133, 12.048, 11.238], [4.091, 14.202, 7.645], [7.994, 12.757, 2.25], [9.655, 10.421, 14.096], [14.065, 2.02, 7.4], [9.554, 11.346, 7.117], [5.093, 0.972, 10.814], [6.849, 6.318, 4.474], [5.137, 8.1, 1.272], [3.936, 3.211, 8.133], [6.293, 7.355, 9.986], [0.504, 0.364, 4.923]], "Te": [[6.325, 3.014, 9.358], [13.846, 8.906, 11.839], [2.93, 12.012, 7.058], [9.864, 12.74, 10.057], [10.665, 7.884, 9.303], [12.001, 11.499, 13.433], [11.104, 13.049, 5.652], [9.955, 8.896, 5.622], [13.717, 11.168, 10.037], [12.862, 0.838, 12.66], [12.807, 6.12, 4.676], [1.96, 7.083, 0.111], [2.738, 0.936, 9.339], [5.895, 10.383, 0.081], [13.452, 9.36, 7.167], [3.862, 9.098, 3.441], [1.506, 6.604, 6.081], [2.21, 13.408, 3.868], [4.646, 8.111, 11.857], [9.905, 10.967, 2.117], [1.842, 10.131, 12.981], [10.734, 0.062, 1.076], [9.398, 3.86, 0.354], [5.832, 2.581, 13.809], [10.385, 7.814, 13.992], [11.781, 2.67, 6.305], [5.323, 5.147, 14.725], [9.928, 2.238, 10.548], [14.58, 5.853, 9.042], [13.391, 9.525, 1.163], [6.187, 13.711, 9.203], [0.23, 11.401, 3.82], [1.329, 5.683, 11.363], [8.07, 10.143, 11.656], [2.404, 8.859, 9.174], [13.229, 3.915, 1.186], [6.198, 8.174, 6.18], [14.525, 14.189, 7.248], [7.645, 7.372, 2.224], [1.667, 3.026, 14.051], [4.316, 1.007, 5.541], [13.112, 0.305, 3.464], [13.886, 7.211, 14.454], [5.0, 6.263, 8.027], [7.169, 12.018, 5.91], [3.948, 4.575, 10.494], [1.079, 2.856, 5.622], [7.402, 9.484, 8.959], [4.099, 13.437, 12.703], [9.006, 4.974, 5.368], [8.612, 13.908, 12.334], [8.088, 1.388, 6.879], [0.524, 13.346, 0.01], [12.024, 4.948, 12.049], [4.709, 4.842, 4.22], [4.941, 14.181, 1.486]]}}, "structure_relaxed_by_dft": {"cubic_cell_side_angstrom": 14.807, "positions_angstrom": {"As": [[11.81, 3.848, 9.688], [1.748, 1.512, 1.607], [3.276, 3.558, 1.534], [1.725, 5.484, 1.94], [13.304, 0.17, 10.261], [5.767, 11.861, 2.278], [6.686, 2.603, 3.141], [10.523, 5.776, 3.613], [14.12, 1.917, 1.446], [13.96, 2.524, 9.899], [6.592, 7.138, 13.255], [1.326, 9.267, 6.57], [5.086, 11.977, 10.7], [8.349, 14.545, 0.555], [11.135, 3.439, 2.979], [8.305, 13.988, 4.397], [12.353, 8.916, 4.83], [7.926, 6.01, 11.482], [1.165, 9.896, 1.843], [2.215, 11.653, 0.27]], "Ge": [[10.96, 0.231, 9.488], [2.975, 11.405, 9.464], [9.417, 7.961, 11.663], [8.753, 2.522, 4.603], [2.882, 6.69, 3.824], [11.138, 13.745, 13.466], [12.778, 7.025, 10.668], [6.142, 0.29, 3.701], [7.901, 2.147, 1.069], [8.062, 9.807, 3.884], [10.521, 0.554, 7.089], [1.433, 14.354, 12.234], [1.211, 12.095, 11.077], [4.011, 14.344, 7.565], [8.074, 12.781, 2.28], [9.637, 10.465, 14.188], [14.054, 1.944, 7.484], [9.516, 11.51, 7.198], [4.853, 1.013, 10.827], [6.74, 6.521, 4.452], [5.158, 8.16, 1.162], [3.485, 3.576, 8.483], [6.482, 7.214, 9.874], [0.47, 0.282, 4.996]], "Te": [[6.045, 3.262, 9.337], [14.095, 8.885, 12.017], [3.015, 12.047, 6.949], [9.799, 12.791, 10.084], [10.788, 8.084, 9.41], [12.02, 11.345, 13.394], [11.064, 13.185, 5.673], [9.877, 8.977, 5.809], [13.821, 11.162, 10.095], [12.82, 0.797, 12.758], [12.568, 6.308, 5.153], [2.302, 7.107, 14.748], [2.604, 0.968, 9.282], [5.891, 10.503, 0.069], [13.519, 9.641, 7.158], [3.835, 9.102, 3.339], [1.377, 6.684, 5.971], [2.282, 13.512, 3.89], [4.626, 7.779, 11.588], [9.974, 10.98, 2.153], [2.179, 10.274, 12.858], [10.879, 14.578, 1.121], [9.913, 3.721, 0.637], [6.448, 2.654, 13.757], [10.355, 7.855, 14.104], [11.817, 2.703, 6.348], [5.593, 5.102, 14.704], [9.884, 2.297, 10.605], [14.547, 5.946, 9.041], [13.48, 8.913, 1.451], [6.145, 13.894, 9.114], [0.262, 11.506, 3.714], [1.219, 5.989, 11.439], [8.003, 10.179, 11.695], [2.537, 8.845, 8.93], [13.599, 4.324, 2.405], [5.943, 8.354, 6.115], [14.529, 14.155, 7.318], [7.707, 7.519, 2.258], [2.213, 2.63, 14.11], [4.304, 1.047, 5.436], [13.251, 0.314, 3.382], [14.238, 7.023, 14.363], [5.746, 5.83, 7.805], [7.176, 12.191, 5.911], [3.369, 4.187, 11.092], [1.098, 2.725, 5.778], [7.343, 9.54, 8.992], [4.124, 13.669, 12.561], [8.734, 5.114, 5.538], [8.67, 13.892, 12.508], [8.051, 1.484, 7.028], [0.427, 13.451, 14.589], [12.006, 4.974, 12.087], [4.722, 4.878, 4.27], [4.994, 14.245, 1.456]]}}, "run_times": ["melt and quench on a learned NEP in LAMMPS, and an anneal on PET-MAD-S 1.6, 6 runs (100 atoms): 844 to 1,467 s each on 4 vCPUs (AMD EPYC, Intel Xeon).", "r²SCAN+rVV10 relaxation in VASP, 6 runs (100 atoms): 432 to 2,055 s each on 16 vCPUs (AMD EPYC, Intel Xeon).", "r²SCAN response to a field in VASP, 4 runs (100 atoms): 2,356 to 4,354 s each on 16 vCPUs (AMD EPYC, Intel Xeon).", "r²SCAN+rVV10 force constants in VASP, 4 runs (100 atoms): 499 to 573 s each on 16 vCPUs (AMD EPYC).", "r²SCAN+rVV10 elastic constants in VASP, 6 runs (100 atoms): 630 to 1,371 s each on 16 vCPUs (AMD EPYC).", "HSE06 levels in VASP, 4 runs (100 atoms): 194 to 281 s each on 16 vCPUs (AMD EPYC).", "r²SCAN optical spectrum in VASP, 4 runs (100 atoms): 412 to 1,567 s each on 16 vCPUs (AMD EPYC)."]}